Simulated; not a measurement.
{"material": "amorphous Si₆₄Al₂₉B₇ oxynitride with 59% N", "family": "silicate glasses and oxynitrides", "design": {"base": "Si", "second": "B", "second_percent": 7, "third": "Al", "third_percent": 29, "fourth": null, "fourth_percent": 0, "nitrogen": 59}, "nominal_atomic_percent": {"Al": 12.06, "B": 2.91, "N": 34.47, "O": 23.96, "Si": 26.61}, "method": "The learned potential PET-MAD-S 1.6 cooled 6 melts of about 100 atoms (starting temperature 4100 to 4300 K) at 110 to 120 K/ps, with its pressure corrected to DFT's, to 45% of their starting temperature, and then to 300 K in a few ps. r²SCAN+rVV10 then relaxed each glass's atoms and volume at 0 K. Springs kept the hot anions from pairing. So fast a quench leaves more disorder than a real glass has, and the composition may really crystallise or unmix. VASP then calculated the cells in r²SCAN+rVV10 at one k-point, without spin. A cell counts as relaxed if no force is over 0.15 eV/Å. A learned potential proposes how the ions follow a strain or a field, and directions in which it slides are pinned. That can leave one cell's modulus a fifth too high. The moduli are Voigt's averages, an upper bound. Neighbours are counted within 1.32 times the cation's usual distance to its three nearest anions, and their means are over the cations. The mean bond length averages each kind of bond's median. The formation energy is from the elements' crystals and molecules, whose runs had their own cutoff and k-meshes, with no correction. The electrons' responses are plain r²SCAN's. The spectrum is of independent electrons on a finer mesh, with the empty bands raised by HSE06's shift. Tauc's line is fitted where α is 30,000 to 200,000 per cm, and no gap is given where it ends well below the cells' lowest transitions. The index is at 633 nm, from ε∞ in a finite field, with that spectrum's dispersion.", "check_against_measurements": {"summary": "Against measurements on dense films and bulk glasses of oxides and oxynitrides, this method's mean error, and its root-mean-square error in a change, were: density 1% low and 5% (45 cases); Young's modulus 18% low and 21% (29 cases); index 1% high and 3% (34 cases); dielectric constant κ 3% low and 37% (76 cases); Tauc gap 13% low and 23% (31 cases, and 1 with no value). Over amorphous materials of all sorts, they were 1% high and 2% for 50 bond lengths, and 1% high and 13% for 53 coordination numbers. No formation energy or thermal conductivity was compared.", "properties": {"density": {"bar": "met", "least_change_taken_as_resolved": "12%"}, "Young's modulus": {"bar": "missed, with an error in a change of 21% (23% among films), against a bar of 11% and 64% for predicting no change", "least_change_taken_as_resolved": "26%"}, "refractive index": {"bar": "missed, with an error in a change of 4.1% among films, against a bar of 3.5% and 19% for predicting no change", "least_change_taken_as_resolved": "7%"}, "dielectric constant κ": {"bar": "missed, with an error in a change of 37% (45% among films), against a bar of 15% and 90% for predicting no change", "least_change_taken_as_resolved": "57%"}, "Tauc gap": {"bar": "missed, with an error in a change of 23%, against a bar of 9% and 39% for predicting no change", "least_change_taken_as_resolved": "26%"}, "mean bond length": {"bar": "missed, with an error in a change of 2.7% among films, against a bar of 2% and 22% for predicting no change", "least_change_taken_as_resolved": "4%"}, "mean coordination number": {"bar": "missed, with an error in a change of 13% (15% among films), against a bar of 10% and 69% for predicting no change", "least_change_taken_as_resolved": "17%"}}}, "density_g_per_cm3": {"mean": 2.86, "standard_error": 0.036, "cells": 6}, "youngs_modulus_gpa": {"mean": 171.321, "standard_error": 7.477, "cells": 6}, "refractive_index": {"mean": 1.842, "standard_error": 0.012, "cells": 4}, "static_dielectric_constant": {"mean": 7.603, "standard_error": 0.225, "cells": 4}, "tauc_gap_ev": {"mean": 4.925, "standard_error": 0.124, "cells": 4}, "mean_coordination": {"mean": 3.968, "standard_error": 0.024, "cells": 6}, "mean_bond_length_angstrom": {"mean": 1.735, "standard_error": 0.003, "cells": 6}, "formation_energy_ev_per_atom": {"mean": -1.807, "standard_error": 0.01, "cells": 6}, "reuss_lower_bound_on_youngs_modulus_gpa": 155.527, "neighbours": {"Al": {"N": {"number": 2.569, "median_distance_angstrom": 1.884}, "O": {"number": 1.583, "median_distance_angstrom": 1.821}}, "B": {"N": {"number": 2.176, "median_distance_angstrom": 1.457}, "O": {"number": 0.941, "median_distance_angstrom": 1.411}}, "N": {"Al": {"number": 0.894, "median_distance_angstrom": 1.884}, "B": {"number": 0.179, "median_distance_angstrom": 1.457}, "Si": {"number": 2.087, "median_distance_angstrom": 1.727}}, "O": {"Al": {"number": 0.797, "median_distance_angstrom": 1.821}, "B": {"number": 0.112, "median_distance_angstrom": 1.411}, "Si": {"number": 1.427, "median_distance_angstrom": 1.643}}, "Si": {"N": {"number": 2.7, "median_distance_angstrom": 1.727}, "O": {"number": 1.275, "median_distance_angstrom": 1.643}}}, "spectrum": {"note": "Near and below the gap it includes the defect states that so fast a quench leaves.", "photon_energy_ev": [3.9, 4.4, 4.9, 5.4, 5.9, 6.4, 6.9, 7.4, 7.9], "epsilon_2": [0.009, 0.031, 0.04, 0.112, 0.337, 0.64, 1.044, 1.569, 2.007]}, "notes_on_the_results": {"remarks": ["HSE06's highest filled and lowest empty levels at Γ, which may be a defect's, lie 3.95, 4.68, 4.49, 4.00 eV apart in the cells. It puts the six levels on each side of the gap 0.94 eV further apart, on average, than r²SCAN does.", "Tauc's line is fitted to the cells' mean r²SCAN spectrum of independent electrons, raised by that much, where α is 30,000 to 200,000 cm⁻¹. α first reaches 10,000 cm⁻¹ at 5.20 eV and 100,000 cm⁻¹ at 6.45 eV.", "The cells' own indices are 1.829, 1.826, 1.875, 1.836, and those cells' mean density is 2.838 g/cm³."]}, "run_times": ["melt and quench on the learned potential PET-MAD-S 1.6 (with VASP's single points, to correct its pressure), 6 runs (96 to 101 atoms): 6,507 to 10,074 s each on 4 vCPUs (AMD EPYC).", "r²SCAN+rVV10 relaxation in VASP, 6 runs (96 to 101 atoms): 271 to 456 s each on 16 vCPUs (AMD EPYC, Intel Xeon).", "r²SCAN response to a field in VASP, 4 runs (96 to 101 atoms): 451 to 1,270 s each on 16 vCPUs (AMD EPYC, Intel Xeon).", "r²SCAN+rVV10 force constants in VASP, 4 runs (96 to 101 atoms): 659 to 1,013 s each on 16 vCPUs (AMD EPYC).", "r²SCAN+rVV10 elastic constants in VASP, 6 runs (96 to 101 atoms): 576 to 1,180 s each on 16 vCPUs (AMD EPYC, Intel Xeon).", "HSE06 levels in VASP, 4 runs (96 to 101 atoms): 107 to 253 s each on 16 vCPUs (AMD EPYC, Intel Xeon).", "r²SCAN optical spectrum in VASP, 4 runs (96 to 101 atoms): 440 to 899 s each on 16 vCPUs (AMD EPYC, Intel Xeon)."]}